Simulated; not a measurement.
{"formula": "C9H9N3O6", "space_group": "P-1", "property": "refractive index and optical absorption", "method": {"name": "r²SCAN+rVV10 by independent particles, moved to HSE06's gap, without excitons, local fields, phonons or spin–orbit coupling", "program": "dft", "known_error": "In our tests on three crystals of molecules or rare-gas atoms the refractive index was 6 to 9% too high, partly because their relaxed cells are denser than the measured ones."}, "notes": ["Local fields, which are strong in a molecule or a molecular ion, would lower the index most along its bonds, and can halve the birefringence, though they hardly changed a carbonate's.", "The onsets rest on HSE06's gap, which is too narrow in such crystals, and leave out excitons, which lower a real edge and so take back much of that error, or reverse it. In our two tests, that gap lay 0.3 and 0.4 eV above the measured edge of absorption.", "Coordinates of k are in the reciprocal axes of the conventional cell.", "The remaining notes are on the crystal's structure and ground state.", "In a crystal of molecules, the gap in r²SCAN+rVV10 was typically 35 to 45% narrower than by G₀W₀ in our tests."], "values": {"refractive_index_at_long_wavelengths": 1.77, "electronic_permittivity": 3.13, "refractive_index_at_589_nm": 1.84, "refractive_index_at_589_nm_by_polarisation": {"at 51° from a": 1.53, "at 41° from c": 1.87, "at 40° from b": 2.08}, "birefringence_at_long_wavelengths": 0.448, "birefringence_at_589_nm": 0.552, "abbe_number": 13, "onset_of_direct_absorption_at_1_per_μm_eV": 3.44, "onset_above_band_gap_eV": 0.02, "onset_of_direct_absorption_at_10_per_μm_eV": 3.47, "direct_absorption_at_589_nm_per_μm": 0, "efficiency_of_an_ideal_solar_cell_0.5_μm_thick_by_direct_absorption_percent": 1.5}, "structure": {"cell": {"a": 4.692, "b": 10.393, "c": 11.04, "alpha": 106.14, "beta": 95.36, "gamma": 99.3}, "sites": [["C", "2i", 0.0274, 0.301, 0.0917], ["C", "2i", 0.0667, 0.8268, 0.7096], ["C", "2i", 0.1649, 0.3826, 0.6916], ["C", "2i", 0.1804, 0.8832, 0.087], ["C", "2i", 0.1882, 0.2827, 0.307], ["C", "2i", 0.2275, 0.3449, 0.217], ["C", "2i", 0.2776, 0.0045, 0.6351], ["C", "2i", 0.3099, 0.4997, 0.6733], ["C", "2i", 0.4675, 0.5527, 0.1659], ["H", "2i", 0.1376, 0.8319, 0.1589], ["H", "2i", 0.1648, 0.9899, 0.1196], ["H", "2i", 0.2271, 0.044, 0.5562], ["H", "2i", 0.2608, 0.5535, 0.6061], ["H", "2i", 0.3052, 0.0851, 0.7253], ["H", "2i", 0.3358, 0.313, 0.396], ["H", "2i", 0.302, 0.5446, 0.088], ["H", "2i", 0.3933, 0.8735, 0.0577], ["H", "2i", 0.4726, 0.9605, 0.6255], ["O", "2i", 0.029, 0.899, 0.6284], ["O", "2i", 0.0424, 0.1769, 0.0239], ["O", "2i", 0.1225, 0.6257, 0.9394], ["O", "2i", 0.2016, 0.8049, 0.3624], ["O", "2i", 0.221, 0.6526, 0.4622], ["O", "2i", 0.2878, 0.8469, 0.7845], ["N", "2i", 0.1021, 0.6975, 0.3816], ["N", "2i", 0.3024, 0.3501, 0.79], ["N", "2i", 0.4514, 0.4587, 0.2348]], "relaxed_in": "r²SCAN+rVV10", "starting_structure": "a measured one from the Crystallography Open Database"}, "ground_state": {"method": "r²SCAN+rVV10", "program": "dft", "energy_above_hull_meV_per_atom": 393, "magnetic_order": "none"}, "notes_on_the_results": {"notes": ["Every transition is moved up by 0.84 eV, which makes the least direct gap 3.44 eV, as in HSE06. That is also its band gap, to within 0.02 eV.", "The transition across r²SCAN+rVV10's least direct gap, at the zone-boundary point k = (0.5, 0, −0.5), is forbidden or nearly so: its Kane energy 2|p|²/m is under 0.01 eV. The first transition at that point whose mean Kane energy is 1 eV or more lies 0.34 eV higher. But absorption is strong just above that gap, so the transition across the least direct gap doesn't describe the edge.", "Some polarisation reaches 1 per μm at 3.44 eV, and at 4.11 eV all of them do, a spread of 0.67 eV. The first polarisation lies at 34° from a and the last at 37° from c, 66° apart.", "Up to 10 eV, the mean ε₂, smoothed by 0.1 eV, has 8 peaks, of which the lowest in energy and the most prominent are 2.8 at 3.9 eV, 2.7 at 4.8 eV, 1.5 at 6.4 eV and 1.5 at 8.7 eV.", "The remaining notes are on the crystal's structure and ground state.", "Another structure of this formula, a measured one (COD 2206398) in space group Pc, made of separate C₆H₆O₄N₂ molecules, lies 245 meV per atom below the crystal."]}, "run_times": {"this_property": ["HSE06 single point with band energies (54 atoms, 20 k-points, bands at 7 k-points): 31 s on 32 vCPUs (Intel Xeon).", "r²SCAN+rVV10 single point with independent-particle optics (54 atoms, 36 k-points, 18-point k-mesh for the optics, 222 bands, k·p interpolation between the k-points): 47 s on 16 vCPUs (Intel Xeon).", "r²SCAN+rVV10 single point with independent-particle optics (54 atoms, 36 k-points, 1 k-point for the optics, 75 empty bands): 36 s on 16 vCPUs (Intel Xeon).", "Together these used 39 vCPU-minutes."]}}